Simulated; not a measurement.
{"molecule": "BH2(OMe)", "what": "How methoxyborane ionises, takes up an electron and breaks into ions, in the gas", "formula": "CH5BO", "ligands": {"OMe": "methoxo"}, "about": "Each species is calculated as one molecule in vacuum, in its lowest form found. Molecules are chosen to fill series, and some have never been made.", "series": ["The ions of MH2(OMe), in the gas", "The ions of B(OMe)X2, in the gas", "The ions of BH2X, in the gas", "The ions of BHₙ(OMe), in the gas", "The ions of BH₃₋ₙ(OMe)ₙ, in the gas", "Ions by the loss of H from MH2(OMe), in the gas", "Ions by the loss of X from B(OMe)X2, in the gas", "Ions by the loss of H from BH2X, in the gas", "Ions by the loss of H from BH₃₋ₙ(OMe)ₙ, in the gas", "Ions by the loss of OMe from MH2(OMe), in the gas", "Ions by the loss of OMe from B(OMe)X2, in the gas", "Ions by the loss of X from BH2X, in the gas", "Ions by the loss of OMe from BHₙ(OMe), in the gas", "Ions by the loss of OMe from BH₃₋ₙ(OMe)ₙ, in the gas"], "method": {"program": "PySCF 2.15.1, with density fitting. Our own code converges most of its orbitals, by direct minimisation, moves the atoms, and does some of its sums in a faster order.", "structures": "Relaxed in ωB97X-D3(BJ) and def2-TZVP (def2-SVP on C and H past 12 atoms), with core potentials beyond Kr, and with diffuse s and p functions for an anion. Differences of its forces gave the harmonic vibrations. Hirshfeld's charges and spins rest on spherical, spin-restricted Hartree–Fock atoms in their ground configurations, with fractional fillings.", "search": "A neutral's shapes, conformers and spins were searched with the learned potential OrbMol-v2, and then with DFT. Each ion was relaxed in its likely spins, first in def2-SVP, from the neutral's structure, from forms that the potential proposed and, with up to 8 atoms, from stretched and bent ones. It's the lowest form that any start reached, even if its bonds changed. Other isomers weren't searched for, and may lie lower.", "energies": "Differences of single points on those structures, with all electrons and scalar relativity (X2C), in x2c-TZVPPall with diffuse s, p and d functions (on H, x2c-TZVPall with a diffuse s). Each electronic state is the lowest found in ωB97X-D3(BJ), and the other methods start from it. Open shells are unrestricted, and so is a singlet where that was found to lower it. The main method is ωB97M-V, whose VV10 term is added after convergence, and B2GP-PLYP is a double hybrid. Each species has the spin that is lowest in ωB97M-V, unless all three other functionals put another lower. PBE0, and r²SCAN more so, tend to spread a hole or an extra electron too widely, which makes such ions too stable. An anion counts only if it holds its electron, in ωB97M-V and at its own structure, since the energy of one that doesn't depends on the basis.", "CCSD(T)": "On BHandHLYP's determinant of the same state, in x2c-QZVPPall with diffuse s to f functions (on H, x2c-TZVPPall with diffuse s and p). The empty orbitals are cut to the natural ones with fillings over about 10⁻⁴, and MP2 adds the rest. The valence is correlated, with the outer core of groups 1 to 12 and the filled d shell of groups 13 and 14. It isn't extrapolated to a complete basis.", "shared_terms": "Every method's value includes the same spin–orbit shift, from two-component X2C with Boettger's screening, in a split-valence basis, with 30% exact and 70% non-collinear Slater exchange, whose spin part is scaled where a transition metal's spin would otherwise change. In tests that scaling itself lowered a state by up to 0.14 eV (2% of an ionisation energy), and which states had it isn't recorded. The shift can also miss much of a degenerate level's lowering, which matters most in small radicals of heavy metals. Adiabatic values and thresholds are for 0 K, with the same unscaled zero-point energies. Vertical ones have none. An affinity is positive where the anion lies below the neutral.", "neutrals_whose_search_was_refined_in_PBE0-D3(BJ)_in_dft": ["BH2(OMe)", "BH(OMe)", "BH2", "OCH3"]}, "checks_against_measurements": ["On 58 measured vertical ionisation energies of main-group molecules (all closed-shell, and mostly halides, hydrides and organics), ωB97M-V is off by a mean of 0.14 eV (1.3%), which passes the limit of 3% that was set beforehand, as do its trends. It had no case like this one, so this counts as unchecked.", "On 34 measured adiabatic ionisation energies of main-group molecules (mostly small hydrides, halides and alkyls, and none of Ga, In, Sn or Zn), ωB97M-V is off by a mean of 0.16 eV (1.6%), which passes the limit of 3% that was set beforehand, as do its trends. It had no case like this one, so this counts as unchecked.", "On 16 measured thresholds of dissociative ionisation (of halomethanes, three hydrides and three carbonyls), ωB97M-V is off by a mean of 0.25 eV (2.1%), which passes the limit of 3% that was set beforehand, as do its trends. It had no case like this one, so this counts as unchecked.", "Vertical affinities and the other thresholds have no check of their own."], "check_of_the_search": "120 of these molecules, of up to 25 atoms, were drawn at random and calculated again from other starts, with twice the search. Of 63 main-group ones, 59 kept their ionisation energies and adiabatic affinity within 0.05 eV (about 0.5% of an ionisation energy), and in 1 a value changed by over 0.2 eV or only one search found the ion. Of 57 with a transition metal, 54 kept their ionisation energies and adiabatic affinity within 0.05 eV (about 0.5% of an ionisation energy), and in none a value changed by over 0.2 eV or only one search found the ion.", "check_in_a_second_code": "Psi4 1.11 repeated ωB97M-V's single points for 56 small molecules drawn at random, from its own first guess and with no search for the electronic state. Of 99 adiabatic ionisation energies and affinities, 88 agree within 0.02 eV (about 0.2% of an ionisation energy, or 1% of an affinity), and 9 differ by over 0.1 eV. In 8 of those Psi4's total energies are the higher, as they would be if it stopped in a higher state. The median difference is 0.3 meV. ", "doubts": ["Some of these results are doubtful; see the notes after them."], "ionisation": {"vertical_ionisation_energy": {"eV": {"ωB97M-V": 11.33, "PBE0-D3(BJ)": 11.14, "r²SCAN-D4": 10.96, "B2GP-PLYP-D3(BJ)": 11.47, "CCSD(T)": 11.55}, "agreement": "They agree on its sign, and span 0.59 eV (5% of ωB97M-V's).", "of_which_eV": {"spin–orbit": 0.0}}, "adiabatic_ionisation_energy": {"eV": {"ωB97M-V": 10.29, "PBE0-D3(BJ)": 10.1, "r²SCAN-D4": 9.92, "B2GP-PLYP-D3(BJ)": 10.34, "CCSD(T)": 10.51}, "agreement": "They agree on its sign, and span 0.59 eV (6% of ωB97M-V's).", "of_which_eV": {"zero-point": -0.19, "spin–orbit": 0.0}}, "the_ion's_relaxation_from_the_neutral's_structure_in_ωB97M-V_eV": -0.85, "the_orbital_that_is_emptied_in_ωB97M-V": {"percent_on": {"O 2p": 39, "H 1s": 38, "B 2p": 14, "beyond the free atoms' filled and partly filled shells": 4}, "rms_radius_Å": 1.6, "without_that_electron_it_is_a": "doublet"}}, "attachment": {"notes": ["At the neutral's structure, BH2(OMe)⁻ isn't bound in these calculations, so no vertical affinity is given.", "No form of BH2(OMe)⁻ was found that holds its electron and lies less than 1 eV above BH2(OMe), in ωB97X-D3(BJ) and without zero-point energy."]}, "breaking": {"a_threshold_is": "The least energy that an electron has to bring, for two parts at rest in their lowest forms. An ion can appear later than that, since no barrier or rate of breaking is calculated, and attachment happens only at the molecule's resonances, which aren't calculated either. A negative threshold means that the step gives out energy. To break a bond into neutrals or an ion pair, an electron usually has to excite the molecule first, which can take several eV more than the energy given. Only the breaks that are listed were calculated, and another, such as one within a ligand or the loss of H2 or HX, may need less.", "breaks": [{"parts": [{"species": "BH(OMe)", "name": "hydrido(methoxo)boron", "spins": {"BH(OMe)": "doublet", "BH(OMe)⁺": "singlet", "BH(OMe)⁻": "singlet"}, "in_ωB97M-V_eV": {"adiabatic ionisation energy": 6.22}}, {"species": "H", "name": "hydrogen atom", "spins": {"H": "doublet", "H⁺": "singlet", "H⁻": "singlet"}, "in_ωB97M-V_eV": {"adiabatic ionisation energy": 13.45, "adiabatic electron affinity": 0.76}}], "thresholds": [{"bond dissociation energy at 0 K": "BH2(OMe) → BH(OMe) + H", "eV": {"ωB97M-V": 4.47, "PBE0-D3(BJ)": 4.25, "r²SCAN-D4": 4.22, "B2GP-PLYP-D3(BJ)": 4.36, "CCSD(T)": 4.44}, "agreement": "They agree on its sign, and span 0.25 eV (6% of ωB97M-V's).", "of_which_eV": {"zero-point": -0.3, "spin–orbit": 0.0}}, {"dissociative ionisation": "e⁻ + BH2(OMe) → BH(OMe)⁺ + H + 2 e⁻", "eV": {"ωB97M-V": 10.69, "PBE0-D3(BJ)": 10.73, "r²SCAN-D4": 10.76, "B2GP-PLYP-D3(BJ)": 10.63, "CCSD(T)": 10.76}, "agreement": "They agree on its sign, and span 0.13 eV (1% of ωB97M-V's).", "of_which_eV": {"zero-point": -0.27, "spin–orbit": 0.0}, "dissociation_energy_of_BH2(OMe)⁺_into_these_in_ωB97M-V_eV": 0.4}, {"dissociative ionisation": "e⁻ + BH2(OMe) → BH(OMe) + H⁺ + 2 e⁻", "eV": {"ωB97M-V": 17.93, "PBE0-D3(BJ)": 17.89, "r²SCAN-D4": 17.83, "B2GP-PLYP-D3(BJ)": 17.94, "CCSD(T)": 18.04}, "agreement": "They agree on its sign, and span 0.21 eV (1% of ωB97M-V's).", "of_which_eV": {"zero-point": -0.3, "spin–orbit": 0.0}, "dissociation_energy_of_BH2(OMe)⁺_into_these_in_ωB97M-V_eV": 7.63}, {"dissociative attachment": "e⁻ + BH2(OMe) → BH(OMe)⁻ + H", "eV": {"PBE0-D3(BJ)": 4.26}, "of_which_eV": {"zero-point": -0.36, "spin–orbit": 0.0}}, {"dissociative attachment": "e⁻ + BH2(OMe) → BH(OMe) + H⁻", "eV": {"ωB97M-V": 3.71, "PBE0-D3(BJ)": 3.67, "r²SCAN-D4": 3.54, "B2GP-PLYP-D3(BJ)": 3.85, "CCSD(T)": 3.71}, "agreement": "They agree on its sign, and span 0.31 eV (8% of ωB97M-V's).", "of_which_eV": {"zero-point": -0.3, "spin–orbit": 0.0}}, {"ion pair": "e⁻ + BH2(OMe) → BH(OMe)⁺ + H⁻ + e⁻", "eV": {"ωB97M-V": 9.93, "PBE0-D3(BJ)": 10.15, "r²SCAN-D4": 10.08, "B2GP-PLYP-D3(BJ)": 10.12, "CCSD(T)": 10.04}, "agreement": "They agree on its sign, and span 0.22 eV (2% of ωB97M-V's).", "of_which_eV": {"zero-point": -0.27, "spin–orbit": 0.0}}]}, {"parts": [{"species": "BH2", "name": "boron dihydride", "spins": {"BH2": "doublet", "BH2⁺": "singlet", "BH2⁻": "triplet"}, "in_ωB97M-V_eV": {"adiabatic ionisation energy": 8.16, "adiabatic electron affinity": 0.27}}, {"species": "OCH3", "name": "methoxy radical", "spins": {"OCH3": "doublet", "OCH3⁺": "singlet", "OCH3⁻": "singlet"}, "in_ωB97M-V_eV": {"adiabatic ionisation energy, to OCH3⁺ (rearranged)": 7.17, "adiabatic electron affinity": 1.46}, "notes": ["OCH3⁺ has 1 stretched or broken C–H bond (1.89 Å) and 1 new O–H contact at a bonding distance (0.98 Å).", "In the search's def2-SVP, the lowest form with the neutral's bonds is a triplet 3.5 eV higher, which may not be a minimum."]}], "thresholds": [{"bond dissociation energy at 0 K": "BH2(OMe) → BH2 + OCH3", "eV": {"ωB97M-V": 6.01, "PBE0-D3(BJ)": 5.79, "r²SCAN-D4": 5.67, "B2GP-PLYP-D3(BJ)": 5.96, "CCSD(T)": 6.03}, "agreement": "They agree on its sign, and span 0.36 eV (6% of ωB97M-V's).", "of_which_eV": {"zero-point": -0.35, "spin–orbit": 0.0}}, {"dissociative ionisation": "e⁻ + BH2(OMe) → BH2⁺ + OCH3 + 2 e⁻", "eV": {"ωB97M-V": 14.17, "PBE0-D3(BJ)": 14.22, "r²SCAN-D4": 14.22, "B2GP-PLYP-D3(BJ)": 14.16, "CCSD(T)": 14.24}, "agreement": "They agree on its sign, and span 0.08 eV (1% of ωB97M-V's).", "of_which_eV": {"zero-point": -0.27, "spin–orbit": 0.0}, "dissociation_energy_of_BH2(OMe)⁺_into_these_in_ωB97M-V_eV": 3.88}, {"dissociative ionisation": "e⁻ + BH2(OMe) → BH2 + OCH3⁺ (rearranged) + 2 e⁻", "eV": {"ωB97M-V": 13.18, "PBE0-D3(BJ)": 13.16, "r²SCAN-D4": 13.11, "B2GP-PLYP-D3(BJ)": 13.13, "CCSD(T)": 13.17}, "agreement": "They agree on its sign, and span 0.07 eV (1% of ωB97M-V's).", "of_which_eV": {"zero-point": -0.24, "spin–orbit": 0.0}, "dissociation_energy_of_BH2(OMe)⁺_into_these_in_ωB97M-V_eV": 2.89}, {"dissociative attachment": "e⁻ + BH2(OMe) → BH2⁻ + OCH3", "eV": {"ωB97M-V": 5.74, "PBE0-D3(BJ)": 5.39, "r²SCAN-D4": 5.19, "B2GP-PLYP-D3(BJ)": 5.81, "CCSD(T)": 5.77}, "agreement": "They agree on its sign, and span 0.62 eV (11% of ωB97M-V's).", "of_which_eV": {"zero-point": -0.37, "spin–orbit": 0.0}}, {"dissociative attachment": "e⁻ + BH2(OMe) → BH2 + OCH3⁻", "eV": {"ωB97M-V": 4.55, "PBE0-D3(BJ)": 4.42, "r²SCAN-D4": 4.29, "B2GP-PLYP-D3(BJ)": 4.46, "CCSD(T)": 4.49}, "agreement": "They agree on its sign, and span 0.26 eV (6% of ωB97M-V's).", "of_which_eV": {"zero-point": -0.38, "spin–orbit": 0.0}}, {"ion pair": "e⁻ + BH2(OMe) → BH2⁺ + OCH3⁻ + e⁻", "eV": {"ωB97M-V": 12.71, "PBE0-D3(BJ)": 12.85, "r²SCAN-D4": 12.83, "B2GP-PLYP-D3(BJ)": 12.66, "CCSD(T)": 12.7}, "agreement": "They agree on its sign, and span 0.19 eV (1% of ωB97M-V's).", "of_which_eV": {"zero-point": -0.3, "spin–orbit": 0.0}}]}], "notes": ["In ωB97M-V the lowest dissociative ionisation here is e⁻ + BH2(OMe) → BH(OMe)⁺ + H + 2 e⁻, at 10.69 eV. It's the lowest in the other methods too.", "In ωB97M-V the lowest dissociative attachment here is e⁻ + BH2(OMe) → BH(OMe) + H⁻, at 3.71 eV. It's the lowest in the other methods too."]}, "structures": [{"species": "BH2(OMe)", "spin": "singlet", "in_ωB97X-D3(BJ)": {"parts": [{"part": "B", "count": 1, "Hirshfeld_charge_e": 0.19}, {"part": "H", "count": 2, "distances_Å": {"B–H": 1.204}, "Hirshfeld_charge_e": -0.07}, {"part": "OMe", "count": 1, "distances_Å": {"B–O": 1.345}, "Hirshfeld_charge_e": -0.06}], "angles_degrees": {"H–B–H": [123], "H–B–O": [117, 120]}, "zero_point_energy_eV": 1.744, "harmonic_wavenumbers_cm⁻¹": "127 409 436 954 1037 1055 1192 1195 1248 1406 1501 1502 1516 2553 2659 3058 3140 3148", "atoms_Å": "B 0.000 0.000 0.000; H -0.461 -0.911 0.638; H -0.638 0.621 -0.800; C 2.140 -0.303 1.092; O 1.284 0.361 0.169; H 2.501 0.425 1.820; H 2.992 -0.713 0.546; H 1.611 -1.109 1.608"}}, {"species": "BH2(OMe)⁺", "spin": "doublet", "⟨S²⟩_in_ωB97M-V": 0.76, "starts_relaxed": {"by the learned potential": 22, "by DFT": 7}, "in_ωB97X-D3(BJ)": {"parts": [{"part": "B", "count": 1, "Hirshfeld_charge_e": 0.39, "Hirshfeld_spin": 0.13}, {"part": "H", "count": 2, "distances_Å": {"B–H": 1.232}, "Hirshfeld_charge_e": 0.1, "Hirshfeld_spin": 0.19}, {"part": "OMe", "count": 1, "distances_Å": {"B–O": 1.271}, "Hirshfeld_charge_e": 0.41, "Hirshfeld_spin": 0.48}], "angles_degrees": {"H–B–H": [112], "H–B–O": [124]}, "zero_point_energy_eV": 1.557, "harmonic_wavenumbers_cm⁻¹": "34 78 109 524 629 785 788 1139 1168 1375 1448 1474 1543 2257 2289 3069 3176 3226", "atoms_Å": "B 0.000 0.000 0.000; H -0.888 -0.848 -0.108; H -0.299 1.062 -0.547; C 2.339 -0.447 1.297; O 1.098 -0.199 0.609; H 2.454 0.344 2.037; H 3.127 -0.466 0.548; H 2.216 -1.421 1.781"}}], "notes_on_the_results": {"doubts": ["The singlet of BH2⁻ lies too close to its triplet to be sure of its spin."]}, "run_times": ["ωB97X-D3(BJ) relaxations of a neutral species, with its vibrations, and its single points in four functionals and with spin–orbit coupling, and its ions at that structure, its Hartree–Fock orbitals and its dipole in small fields, in PySCF, 5 runs (1 to 8 atoms): 6 to 202 s each on 4 vCPUs (AMD EPYC).", "CCSD(T) in a quadruple-zeta basis, in PySCF, 14 runs (1 to 8 atoms): 4 to 86 s each on 4 vCPUs (AMD EPYC).", "search over the ions' shapes, conformers and spins, with the learned potential OrbMol-v2, 4 runs (3 to 8 atoms): 17 to 46 s each on 4 vCPUs (AMD EPYC, Intel Xeon).", "ωB97X-D3(BJ) relaxations of a cation, with its vibrations, and its single points in four functionals and with spin–orbit coupling, in PySCF, 5 runs (1 to 8 atoms): 4 to 205 s each on 4 vCPUs (AMD EPYC, Intel Xeon).", "ωB97X-D3(BJ) relaxations of an anion, in PySCF (8 atoms): 117 s on 4 vCPUs (AMD EPYC).", "ωB97X-D3(BJ) relaxations of an anion, with its vibrations, and its single points in four functionals and with spin–orbit coupling, in PySCF, 4 runs (1 to 7 atoms): 4 to 252 s each on 4 vCPUs (AMD EPYC)."]}